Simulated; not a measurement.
{"formula": "BaIrAs", "space_group": "P2_13", "property": "Bader charges", "method": {"name": "r²SCAN+rVV10, with Bader's analysis of the density", "program": "our DFT code", "known_error": "In our tests on over 100 crystals, our DFT code's and VASP's mean charges of an element differed by 0.01 e in the median, and by about 0.3 e at most, in perchlorates, where our DFT code's match a calculation with all the electrons."}, "notes": ["A Bader charge is not an oxidation state: in a salt it's usually smaller, and in an alloy it also counts how the atoms share the space.", "Our own script averages the atoms' charges, and gives any maximum of the density on a bond between two like atoms of a non-metal or metalloid to those atoms.", "Electrons between the atoms, as in an electride, count as an atom's unless the density has a maximum there.", "The values leave out spin–orbit coupling."], "values": {"mean_charges_e": {"Ba": 1.27, "Ir": -0.92, "As": -0.36}, "mean_basin_volumes_Å3": {"Ba": 26.0, "Ir": 26.2, "As": 21.8}}, "structure": {"cell": {"a": 6.666}, "sites": [["Ba", "4a", 0.1166, 0.1166, 0.1166], ["Ir", "4a", 0.8433, 0.8433, 0.8433], ["As", "4a", 0.4067, 0.4067, 0.4067]], "relaxed_in": "r²SCAN+rVV10", "starting_structure": "a calculated one, made by putting other elements into a structure from the Materials Project or the Crystallography Open Database and relaxing it with the learned potential PET-OMat"}, "ground_state": {"method": "r²SCAN+rVV10", "program": "our DFT code", "energy_above_hull_meV_per_atom": 0, "magnetic_order": "none"}, "run_times": {"this_property": ["Our DFT code, r²SCAN+rVV10 single point with Bader charges (12 atoms, 432 k-points): 16 s on 16 vCPUs (AMD EPYC)."]}}